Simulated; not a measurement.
{"formula": "CeCr2Si2C", "space_group": "P4/mmm", "property": "magnetic ordering temperature, exchange couplings and magnons", "method": {"name": "r²SCAN linear response, with a classical Monte Carlo", "program": "The DFT code and UppASD 6.0.2"}, "notes": ["The spins are turned slightly, with all the electrons free to relax, and the energy is mapped on E = −Σ J e·e over pairs of unit vectors, so a positive J favours parallel spins.", "The response is on a k-mesh of 1,000 points, with 72 empty bands and a smearing of 0.1 eV.", "The Curie–Weiss temperature is much rougher than an ordering temperature, and can have the wrong sign where couplings compete.", "The remaining notes are on the crystal's structure and ground state.", "r²SCAN leaves the 4f electron of trivalent Ce at the Fermi level, which can make an insulator a metal. A partly filled 4f shell has several states in r²SCAN, and a calculation can end in one that is up to 0.1 eV per atom above the lowest.", "r²SCAN can give a metal moments that are too large, or that the real one lacks, and can choose the wrong order."], "values": {"curie_temperature_K": null}, "structure": {"cell": {"a": 3.979, "c": 5.407}, "sites": [["Ce", "1a", 0, 0, 0], ["Cr", "2e", 0, 0.5, 0.5], ["Si", "2h", 0.5, 0.5, 0.2199], ["C", "1b", 0, 0, 0.5]], "relaxed_in": "r²SCAN", "starting_structure": "a measured one from the Crystallography Open Database"}, "ground_state": {"method": "r²SCAN", "program": "dft", "energy_above_hull_meV_per_atom": 0, "magnetic_order": "ferromagnetic"}, "notes_on_the_results": {"notes": ["Because of the f moments of Ce, none of the figures below is given as a value.", "In this calculation it is a metal. Its spins are Cr 1.83 μB, with what they induce around them. The moments on Ce (0.35 μB) and C (0.21 μB) count as induced, and not as spins. Spin–orbit coupling is left out, and the functional describes the f moments of Ce badly, so what follows may be far from the truth.", "The chief couplings in meV, each with the first atom's number of such neighbours: Cr–Cr +3.5 (4 at 2.81 Å), +5.7 (2 at 3.98 Å), −3.0 (2 at 3.98 Å), +4.9 (2 at 5.41 Å), +18.8 (4 at 5.63 Å), −3.6 (4 at 6.71 Å), +1.8 (4 at 6.71 Å), −9.7 (2 at 7.96 Å), −2.2 (2 at 7.96 Å).", "All of one atom's couplings add up to: Cr +78.3 meV. The model fades them out between 7 and 14 Å, and each sum is of the faded ones, though the chief couplings are given whole.", "In the model this order is stable against every small turn, so no spiral, canting or other order lies lower.", "In a classical Monte Carlo (UppASD) it orders at 198 K, against 303 K in mean field. Couplings that oppose this order cancel 40% of those that favour it. The Monte Carlo's figure is sensitive to errors in that share. The Curie–Weiss temperature is +303 K.", "Magnons, by UppASD's linear spin-wave theory without anisotropy: their band is 225 meV wide, and the stiffness D of ħω = Dq² is 203 meV Å², the geometric mean of three principal values that run from 50 to 410. That is an exchange stiffness A of 3.5 pJ/m. The higher magnons would be broadened by the electrons' spin flips."]}, "run_times": {"this_property": ["r²SCAN single point (6 atoms, 245 k-points, spin-polarised, light settings): 24 s on 4 vCPUs (AMD EPYC).", "r²SCAN single point with exchange couplings (6 atoms, 1,000 k-points, spin-polarised): 5.6 min on 16 vCPUs (AMD EPYC).", "UppASD, classical Heisenberg Monte Carlo temperature scan with the model's ground state and spin waves (2 spins and 264 couplings per cell, supercells of some thousands of spins): 30 s on 16 vCPUs (AMD EPYC).", "Together these used 99 vCPU-minutes."]}}